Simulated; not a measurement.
{"formula": "Sr2Ta2O7", "space_group": "Cmc2_1", "property": "dielectric response", "method": {"name": "r²SCAN perturbation theory, at 0 K", "program": "dft", "known_error": "In our tests against measurements, in r²SCAN, electronic permittivities under 5, in transition metals' compounds, were typically 10% off (4 crystals)."}, "notes": ["The indices and the reflectance, at normal incidence, hold well below the gap and above the vibrations, and the polarisability is by Clausius and Mossotti's relation. A single permittivity is a mean over directions, and the single index and the reflectance follow from the mean electronic permittivity. The principal indices are listed lowest first, and the birefringence is their spread.", "Tensors have x along a and y in the plane of a and b, and a Born tensor is that of the atom at its site's listed position, with a row for each direction of the field. An element's sites are numbered in the structure's order.", "The listed frequencies are harmonic, at Γ and transverse, with each degenerate set given once. Stability away from Γ wasn't calculated.", "The values leave out spin–orbit coupling.", "The remaining notes are on the crystal's structure and ground state.", "In a wide-gap oxide of Ti, V, Nb, Ta, Mo or W, the gap in r²SCAN is typically 0 to 15% below the measured edge of absorption, by our tests."], "caution": "Some of these results are doubtful; see the notes after them.", "structure": {"cell": {"a": 3.959, "b": 27.291, "c": 5.7}, "sites": [["Sr", "4a", 0, 0.0533, 0], ["Sr", "4a", 0, 0.2133, 0.4835], ["Ta", "4a", 0, 0.3402, 0.4918], ["Ta", "4a", 0, 0.4449, 0.9975], ["O", "4a", 0, 0.0471, 0.501], ["O", "4a", 0, 0.1494, 0.9979], ["O", "4a", 0, 0.292, 0.7231], ["O", "4a", 0, 0.2954, 0.2468], ["O", "4a", 0, 0.3985, 0.7515], ["O", "4a", 0, 0.403, 0.267], ["O", "4a", 0, 0.4978, 0.7411]], "relaxed_in": "r²SCAN", "starting_structure": "a calculated one from the Materials Project"}, "values": {"static_permittivity": null, "electronic_permittivity": 4.12, "ionic_permittivity": null, "refractive_index": 2.03, "principal_refractive_indices": [1.978, 2.053, 2.06], "birefringence": 0.082, "reflectance_below_the_gap": 0.116, "electronic_polarisability_Å3_per_formula_unit": 18.7, "static_permittivity_tensor": null, "electronic_permittivity_tensor": [[4.24, 0, 0], [0, 3.91, 0], [0, 0, 4.22]], "born_charges_e": [{"site": "Sr1", "mean": 2.42, "tensor": [[2.54, 0, 0], [0, 2.14, -0.03], [0, -0.06, 2.58]]}, {"site": "Sr2", "mean": 2.69, "tensor": [[2.57, 0, 0], [0, 2.78, 0.07], [0, 0.01, 2.73]]}, {"site": "Ta1", "mean": 6.66, "tensor": [[7.32, 0, 0], [0, 6.55, 0.06], [0, -0.13, 6.12]]}, {"site": "Ta2", "mean": 7.07, "tensor": [[7.49, 0, 0], [0, 5.78, -0.1], [0, 0.09, 7.94]]}, {"site": "O1", "mean": -2.92, "tensor": [[-5.68, 0, 0], [0, -1.32, -0.01], [0, 0.01, -1.74]]}, {"site": "O2", "mean": -2.84, "tensor": [[-5.61, 0, 0], [0, -1.65, 0.01], [0, -0.02, -1.27]]}, {"site": "O3", "mean": -2.4, "tensor": [[-1.73, 0, 0], [0, -2.78, 1.0], [0, 1.06, -2.7]]}, {"site": "O4", "mean": -2.35, "tensor": [[-1.67, 0, 0], [0, -2.58, -1.06], [0, -1.07, -2.79]]}, {"site": "O5", "mean": -2.71, "tensor": [[-1.59, 0, 0], [0, -2.95, -1.72], [0, -1.85, -3.6]]}, {"site": "O6", "mean": -2.8, "tensor": [[-1.7, 0, 0], [0, -2.97, 1.68], [0, 1.82, -3.74]]}, {"site": "O7", "mean": -2.83, "tensor": [[-1.95, 0, 0], [0, -2.98, 1.4], [0, 1.7, -3.55]]}], "infrared_active_frequencies_cm-1": [23, 60, 66, 89, 90, 97, 101, 106, 111, 121, 123, 129, 130, 141, 144, 167, 177, 184, 192, 208, 212, 224, 242, 254, 257, 273, 287, 295, 306, 318, 324, 341, 356, 357, 359, 365, 427, 437, 439, 462, 548, 568, 598, 608, 611, 632, 681, 705, 811, 829, 869, 877], "permittivity_that_each_adds": null, "other_optical_frequencies_cm-1": [58, 83, 117, 139, 236, 250, 314, 333, 353, 546, 574], "highest_polar_longitudinal_frequency_cm-1": 879}, "ground_state": {"method": "r²SCAN", "program": "dft", "energy_above_hull_meV_per_atom": 0, "magnetic_order": "none"}, "notes_on_the_results": {"notes": ["The static permittivity is too unsure to count as a result. A polar vibration, at 23 cm⁻¹, is too near zero to tell whether the crystal would distort, since for such a vibration a real frequency under 25 cm⁻¹ can't be told from an imaginary one. As calculated, the static permittivity would be 43.4 along a, 18.8 along b and 152 along c, with a mean of 71.4. The polar vibrations' mean frequency, weighted by what each adds and taken over inverse squares, is only roughly 32 cm⁻¹.", "The lowest optical vibration's kinetic energy is 48% O, 41% Sr and 11% Ta, and the highest one's 99% O."]}, "run_times": {"this_property": ["r²SCAN DFPT Γ-point phonons, permittivity and Born charges with their ground state (22 atoms, 40 k-points, 384-point k-mesh for the field's response in a reduced basis): 11 min on 16 vCPUs (AMD EPYC)."]}}